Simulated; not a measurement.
{"formula": "CoCuSb2", "space_group": "P-3m1", "property": "plasma frequency and Fermi velocity", "method": {"name": "r²SCAN", "program": "The DFT code and BoltzTraP2 26.3.1", "known_error": "In our tests on 28 metals, its plasma frequencies missed the measured ones by 13% in the median and were mostly too high, most of all in the magnets Fe and FeSn, at 1.7 and 2.6 times the measured."}, "notes": ["BoltzTraP2 interpolated the bands from 336 irreducible k-points. The sums over the Fermi surface are at 300 K, without spin–orbit coupling. The plasma frequency is Drude's, unscreened. All electrons are taken to have one mean free path λ, which isn't calculated. Correlations that make electrons heavier are left out.", "These are the figures of the magnetic order that is given, and can change much with that order.", "The remaining notes are on the crystal's structure and ground state.", "r²SCAN puts the magnetic metals Cr, Fe and Co too low in energy beside many of their compounds, so one that has been made can seem unstable, most of all where that element is among its competing phases."], "caution": "The crystal's structure or ground state is in some doubt; see the notes after the results.", "values": {"plasma_frequency_eV": 5.33, "rms_fermi_velocity_1e5_m_per_s": 5.46, "resistivity_times_mean_free_path_1e-16_ohm_m2": 10.3, "lowest_plasma_frequency_eV": 4.16, "highest_plasma_frequency_eV": 5.82, "resistivity_times_mean_free_path_along_best_axis_1e-16_ohm_m2": 8.78, "resistivity_times_mean_free_path_along_worst_axis_1e-16_ohm_m2": 15.7, "spin_polarisation_of_current_percent": 13}, "structure": {"cell": {"a": 4.003, "c": 5.143}, "sites": [["Co", "1a", 0, 0, 0], ["Cu", "1b", 0, 0, 0.5], ["Sb", "2d", "1/3", "2/3", 0.2203]], "relaxed_in": "r²SCAN", "starting_structure": "a calculated one, made by putting other elements into a structure from the Materials Project or the Crystallography Open Database and relaxing it with the learned potential PET-OMat"}, "ground_state": {"method": "r²SCAN", "program": "dft", "energy_above_hull_meV_per_atom": 91, "magnetic_order": "ferromagnetic", "kind_of_order_is_decided_in_this_method": false}, "notes_on_the_results": {"notes": ["The plasma frequency is 5.82 eV in the ab plane and 4.16 along c, with a root mean square of 5.33.", "The resistivity times λ is 8.78 × 10⁻¹⁶ Ω m² in the ab plane and 15.7 along c, with a harmonic mean of 10.3.", "The mean plasma frequency is 4.00 eV for the majority spin and 3.52 eV for the minority spin, which add in squares. In these sums the two spins have 0.26 and 0.39 states per eV and atom, with root-mean-square velocities of 6.46 and 4.66 × 10⁵ m/s. With one relaxation time, the current's spin polarisation is 13%, in favour of the majority spin.", "The remaining notes are on the crystal's structure and ground state.", "The magnetic order is undecided, since the lowest states are too close to rank with confidence. DFT often gives a metal weak moments that the real one lacks, so this one's may not be real."]}, "run_times": {"this_property": ["r²SCAN single point with band energies, 3 runs (4 atoms, 3,757 k-points, spin-polarised): from 11 s (bands at 336 k-points) to 16 s (bands at 131 k-points) on 16 vCPUs, summing to 42 s.", "BoltzTraP2, band interpolation and Boltzmann transport, 2 runs (4 atoms, 8 bands): 14 s (336 irreducible k-points) and 20 s (131 irreducible k-points) on 4 vCPUs (AMD EPYC).", "Together these used 13 vCPU-minutes."]}}